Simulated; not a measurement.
{"formula": "EuOs4Sb12", "space_group": "Im-3", "property": "sound speeds, the Debye temperature, and rough estimates of the thermal conductivity", "method": {"name": "Christoffel's equation for sound, starting from the crystal as relaxed in LAK", "program": "VASP 6.6.1", "in_general": "The elastic constants, from strained cells in the ground state's own method, give the speeds and the Debye temperature. Cahill's model gives the conductivity of a glass, and Slack's formula a rough one for the crystal, with no scattering calculated and the anharmonicity guessed from Poisson's ratio. In our test on 51 measured crystals, with r²SCAN's elastic constants, Slack's was typically off by a factor of 2.6, either way. The ground state's own program gives the stresses. Our own scripts fit the elastic constants to them, and apply the published formulas."}, "values": {"longitudinal_sound_speed_of_a_polycrystal_in_km/s": null, "shear_sound_speed_of_a_polycrystal_in_km/s": null, "Debye_mean_of_the_sound_speeds_in_km/s": null, "highest_sound_speed_in_any_direction_in_km/s": null, "lowest_sound_speed_in_any_direction_in_km/s": null, "acoustic_impedance_of_a_polycrystal_in_MRayl": null, "Debye_temperature_from_the_elastic_constants_in_K": null, "least_lattice_thermal_conductivity_at_300_K_by_Cahill's_model_in_W/(m_K)": null, "lattice_thermal_conductivity_at_300_K_by_Slack's_formula_in_W/(m_K)": null}, "structure": {"cell": {"a": 9.525}, "sites": [["Eu", "2a", 0, 0, 0], ["Os", "8c", 0.25, 0.25, 0.25], ["Sb", "24g", 0, 0.1563, 0.3389]], "relaxed_in": "LAK", "starting_structure": "a calculated one from the Materials Project"}, "notes_on_the_results": {"notes": ["Sound, from the elastic constants by VASP's LAK: not settled, since a strained cell's calculation failed."]}, "run_times": {"this_calculation": ["The learned potential PET-OMat, finite-difference Hessian to precondition DFT's relaxation (17 atoms): 11 s on 4 vCPUs (AMD EPYC).", "VASP, LAK relaxation in a fixed cell for the elastic constants, unfinished (17 atoms, 7×7×7 k-mesh, spin-polarised): 5.0 h on 32 vCPUs (AMD EPYC).", "Together these used 160 vCPU-hours."]}}